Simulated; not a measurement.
{"formula": "RbMgAlH6", "space_group": "Imma", "property": "spin–orbit splittings at the band edges", "method": {"name": "r²SCAN with spin–orbit coupling", "program": "dft", "known_error": "In our tests on 11 semiconductors with no atom heavier than tellurium, r²SCAN's split-off energies were typically 5% under the measured ones (in Carrier and Wei, arXiv:cond-mat/0403409), while its gaps are usually too narrow, and its spin splittings have had only one test against measurement (Sakano et al., arXiv:1205.3005)."}, "notes": ["The bands, and so the gap, were made self-consistent with spin–orbit coupling, with no atom moved.", "The crystal has an inversion, which with time reversal keeps every level twofold, so no band's spins are split.", "The remaining notes are on the crystal's structure and ground state.", "The gap in r²SCAN is typically 20 to 30% too narrow, by our tests."], "values": {"r²SCAN_gap_without_the_coupling_eV": 3.76, "r²SCAN_gap_with_the_coupling_eV": 3.76, "valence_top_at": "Γ", "conduction_bottom_at": "Γ", "valence_spin_splitting_meV": 0, "valence_spin_splitting_coefficient_α_eV_Å": 0, "conduction_spin_splitting_meV": 0, "conduction_spin_splitting_coefficient_α_eV_Å": 0}, "structure": {"cell": {"a": 6.675, "b": 6.893, "c": 9.497}, "sites": [["Rb", "4e", 0, 0.25, 0.6119], ["Mg", "4a", 0, 0, 0], ["Al", "4c", 0.25, 0.25, 0.25], ["H", "4e", 0, 0.25, 0.2994], ["H", "4e", 0, 0.25, 0.9135], ["H", "16j", 0.2159, 0.0721, 0.1261]], "relaxed_in": "r²SCAN", "starting_structure": "a guess, made by putting other elements into another crystal's structure, and relaxing or resizing it with learned potentials"}, "ground_state": {"method": "r²SCAN", "program": "dft", "energy_above_hull_meV_per_atom": 0, "magnetic_order": "none"}, "notes_on_the_results": {"notes": ["Without the coupling, neither edge is a threefold level that lies clear of the other bands, so no split-off energy is given."]}, "run_times": {"this_property": ["r²SCAN+SOC single point with band energies (18 atoms, 48 k-points, with a search for the band edges over many further k-points): 13 s on 16 vCPUs (Intel Xeon)."]}}